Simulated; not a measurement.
{"property": "XPS core-level shifts at a defect", "host": "β-Si₃N₄", "formula": "Si3N4", "space_group": "P6_3/m", "defect": "Al on a site of Si next to C on a site of N", "symbol": "Al_Si–C_N(0)", "charge": 0, "series": ["Core-level shifts of C in β-Si₃N₄", "Core-level shifts of Al in β-Si₃N₄", "Core-level shifts of the host's atoms around a guest on a site of Si next to C on a site of N in β-Si₃N₄"], "method": "Every value is calculated by DFT, and not measured, in the plane-wave PAW program VASP 6.6.1. The cell has 168 sites, on a lattice from r²SCAN in our DFT code, with one mean-value k-point, a cutoff of 410 eV and the PAW files Al_GW, C, N and Si_GW. The start is the lowest state of this charge in an earlier search of many sites, shapes and spins, in r²SCAN and HSE06. Its relaxation is in the meta-GGA r²SCAN, as a closed shell. That state's bonds, charges and core levels are used to choose at most three atoms, within 5.5 Å of the defect. On that structure, r²SCAN, the screened hybrid HSE06 and the GGA PBEsol give each one's binding energy as the difference of two total energies (ΔSCF), without and with a whole core hole. Its electron leaves the cell, the valence electrons relax, and the atoms and the other core electrons are held. The hole has no spin, and there is no spin–orbit coupling. Such an energy holds a constant of the PAW file, so only its shift is given, from a reference in the same supercell. Our own code aligns each cell with the perfect one by its far atoms' core levels, and takes out the potential of a charged defect's images, as Kumagai and Oba's point charges (Phys. Rev. B 89, 195205) in the crystal's calculated static permittivity. Bader charges are from critic2, with the smooth valence density summed in the whole density's basins, so they can differ from all-electron ones. The warm-ups start from neutral atoms' density, which in a charged cell draws a harmless warning from VASP's mixer (BRMIX).", "definitions": "A positive shift is to a higher binding energy. It's that between two peaks of one sample, with one Fermi level, in the limit of few defects. A defect that moves the Fermi level also moves all the peaks together, which isn't counted. A charged defect's own potential is counted, with no screening by free carriers or by a nearby defect of the other sign. The initial-state part is from the Kohn–Sham core level in the ground state, and the screening part is the rest, which is negative where the electrons screen the hole better than at the reference. The final state is the one that an SCF with a closed shell reached, and there are no satellites, widths or intensities. Few atoms lie beside a dilute defect, so a shift doesn't show that its peak could be seen. A small v is a vacancy.", "lab_check": "This method missed its lab check, whose mark was a mean miss of 25%. On 36 shifts of a host's atom with one or two known bonds changed, r²SCAN's mean miss was 0.63 eV, or 56% of the measured shifts' mean size (59% in HSE06 and 52% in PBEsol). Of the 34 that were measured at 0.3 eV or more, it gave 33 the right sign and 1 almost no shift, but it gave the smaller shift of Si–H in silicon the wrong sign. All are lines of O, C, Si, Ge or As, so no metal's line was checked, and none was measured at a lone defect in a bulk crystal. They are of the same bond at a surface, at an interface or in a film, where its strain, screening and charge differ. Our shift was too large in 13 of the 14 where our defect was charged (mostly O–H), and too small in 15 of the 22 where it was neutral. On 6 shifts between two forms of a guest, mostly in heavily doped or implanted samples, r²SCAN's mean miss was 2.55 eV (89%), with every sign right. Most of that miss is from two shifts in SiO₂ between forms of opposite charge, which it made about 2.5 times too large.", "known_error": "In our tests in r²SCAN, a cell about twice as large moved 35 shifts at 16 charged defects by a mean 0.02 eV (1.5% of their mean size) and at most 0.08, and 12 shifts at 6 neutral ones by a mean 0.04 eV (6%) and at most 0.15, at a deep defect in silicon. A cutoff of 600 eV with harder PAW files for the light elements moved 20 shifts by a mean 0.01 eV (0.7%). Like atoms' core levels in the perfect cells differ by up to 0.04 eV, and mostly by under 0.01, so a shift of under 0.1 eV means little. Searching 61 defects again, with three times the random moves, found a lower state at 7 of their 183 stable charges (4%).", "notes": ["In our tests on a few gas molecules, the frozen core of this PAW file for Al put two Al 2p shifts a mean 0.15 eV (12%) off all-electron ΔSCF's in PySCF."], "lines": [{"line": "C 1s", "atom": "C1", "which": "the defect's own C", "neighbours_in_r²SCAN": "1 N at 1.72 Å, 2 Si at 1.86 Å and 1 Al at 1.98 Å", "Bader_charge_in_r²SCAN_e": -1.8, "against": "the line of C_Si(0) in the same crystal", "shift_eV": {"r²SCAN": -5.71, "HSE06": -5.73, "PBEsol": -5.4}, "agreement_between_methods": "The three methods agree on the sign. They span 0.33 eV, or 6% of their mean size.", "parts_in_r²SCAN_eV": {"initial_state": -5.45, "screening": -0.26}, "alignment_and_images_included_in_r²SCAN_eV": 0.07, "reference_sites_in_r²SCAN": [{"neighbours": "4 N at 1.52 to 1.54 Å", "Bader_charge_e": 1.2}]}, {"line": "Al 2p", "atom": "Al2", "which": "the defect's own Al", "neighbours_in_r²SCAN": "3 N at 1.82 Å and 1 C at 1.98 Å", "Bader_charge_in_r²SCAN_e": 2.4, "against": "the line of Al_Si(-1) in the same crystal", "shift_eV": {"r²SCAN": 0.31, "HSE06": 0.33, "PBEsol": 0.31}, "agreement_between_methods": "The three methods agree on the sign. They span 0.02 eV, or 6% of their mean size.", "parts_in_r²SCAN_eV": {"initial_state": 0.43, "screening": -0.12}, "alignment_and_images_included_in_r²SCAN_eV": 0.43, "reference_sites_in_r²SCAN": [{"neighbours": "4 N at 1.83 Å", "Bader_charge_e": 2.42}]}, {"line": "N 1s", "atom": "N4", "which": "the N whose bonds the defect changes most, or one of several such, which is on or near a site of its own, 1.8 Å from the nearest part of the defect", "neighbours_in_r²SCAN": "2 Si at 1.66 to 1.68 Å and 1 Al at 1.82 Å", "Bader_charge_in_r²SCAN_e": -2.31, "against": "the line of N on the same kind of site in the perfect crystal", "shift_eV": {"r²SCAN": -0.99, "HSE06": -1.0, "PBEsol": -0.94}, "shift_from_the_mean_line_of_all_its_sites_eV": {"r²SCAN": -0.89, "HSE06": -0.9, "PBEsol": -0.84}, "agreement_between_methods": "The three methods agree on the sign. They span 0.06 eV, or 6% of their mean size.", "parts_in_r²SCAN_eV": {"initial_state": -1.05, "screening": 0.06}, "alignment_and_images_included_in_r²SCAN_eV": 0.0, "reference_sites_in_r²SCAN": [{"is_this_atom's": true, "share": 0.75, "neighbours": "3 Si at 1.73 to 1.74 Å", "Bader_charge_e": -2.31, "shift_from_the_mean_eV": 0.1}, {"share": 0.25, "neighbours": "3 Si at 1.73 Å", "Bader_charge_e": -2.31, "shift_from_the_mean_eV": -0.3}]}], "structure_in_r²SCAN": {"shape": "One C lies 0.66 Å from a 3-fold site of N, with 1 N at 1.72 Å, 2 Si at 1.86 Å and 1 Al at 1.98 Å. One Al lies on a 4-fold site of Si, with 3 N at 1.82 Å and 1 C at 1.98 Å. Those two atoms are 1.98 Å apart. The site of N that holds C is of kind 2 of 2, which has 3 Si at 1.73 Å in the perfect crystal.", "largest_force_eV_per_Å": 0.02, "triplet_above_the_closed_shell_at_this_structure_and_k_point_eV": 3.64, "nearest_and_most_shifted_atoms": {"columns": "atom, x, y and z (Å from the defect's middle), Bader charge (e), and initial-state shift (eV; Al 2p, C 1s, N 1s and Si 2p) from its own site in the perfect crystal, or for one of the defect's own atoms from its reference", "rows": ["C1 0.750 -0.570 0.310 -1.80 -5.45", "Al2 -0.750 0.570 -0.309 +2.40 +0.43", "N3 0.713 -0.537 2.025 -1.90 +2.65", "N4 -0.810 1.597 1.187 -2.31 -1.05", "N5 -2.187 -0.545 -0.352 -2.32 -1.00", "N6 -0.695 1.522 -1.864 -2.32 -0.86", "Si7 0.500 -2.324 -0.258 +3.01 -0.21", "Si8 2.352 0.195 -0.256 +3.00 -0.20", "N9 3.293 -0.197 1.136 -2.31 -0.12", "N10 -0.331 -2.914 1.132 -2.31 -0.12", "Si11 -0.763 0.578 2.496 +3.05 +0.16", "Si12 0.485 -2.327 2.503 +3.06 +0.48", "Si13 2.368 0.197 2.507 +3.05 +0.47", "N14 2.087 -3.023 -0.347 -2.32 -0.12", "N15 2.126 1.914 -0.342 -2.32 -0.05", "Si16 -0.711 0.541 -3.239 +3.09 -0.28", "Si17 -0.915 3.268 1.126 +3.09 -0.40", "Si18 -2.926 -1.006 -1.797 +3.09 -0.40"]}, "references": {"Al_Si(-1)": "One Al lies on a 4-fold site of Si, with 4 N at 1.83 Å.", "C_Si(0)": "One C lies on a 4-fold site of Si, with 4 N at 1.52 to 1.54 Å."}, "primitive_cell_Å": ["0.0000 0.0000 -2.9061", "3.8027 -6.5865 0.0000", "-7.6055 0.0000 0.0000"], "supercell_matrix": [[0, 2, 1], [0, 1, -1], [-4, -1, 0]], "nearest_image_Å": 13.2}, "run_times": ["r²SCAN relaxation in VASP, with core levels and a triplet's single point, 2 runs (168 atoms): 352 to 890 s each on 16 vCPUs (AMD EPYC).", "r²SCAN relaxation of the perfect cell in VASP, with core levels and Bader charges (168 atoms): 447 s on 16 vCPUs (AMD EPYC).", "r²SCAN relaxation in VASP, with core levels, a triplet's single point and Bader charges (168 atoms): 821 s on 16 vCPUs (AMD EPYC).", "r²SCAN single point in VASP, and its Bader charges in critic2, 4 runs (168 atoms): 226 to 274 s each on 16 vCPUs (AMD EPYC, Intel Xeon).", "r²SCAN single points without a core hole and with each, in VASP, from a semilocal warm-up, 4 runs (168 atoms): 450 to 1,104 s each on 16 vCPUs (AMD EPYC, Intel Xeon).", "HSE06 single point without a core hole, in VASP, from a semilocal warm-up, 4 runs (168 atoms): 680 to 839 s each on 16 vCPUs (AMD EPYC, Intel Xeon).", "HSE06 single point with a core hole, in VASP, from a semilocal warm-up, 7 runs (168 atoms): 626 to 1,189 s each on 16 vCPUs (AMD EPYC, Intel Xeon).", "PBEsol single points without a core hole and with each, in VASP, from a semilocal warm-up, 4 runs (168 atoms): 195 to 431 s each on 16 vCPUs (AMD EPYC, Intel Xeon).", "PBEsol single point without a core hole, in VASP, from a semilocal warm-up (168 atoms): 168 s on 16 vCPUs (AMD EPYC)."]}